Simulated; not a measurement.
{"material": "β-Al₁.₅In₀.₂₅Ga₀.₂₅O₃/β-AlGaO₃ on β-Ga₂O₃(010)", "family": "junctions of β-Ga₂O₃'s alloys", "design": {"substrate": "beta-Ga2O3", "face": "010", "first": "beta-Al1.5In0.25Ga0.25O3", "second": "beta-AlGaO3"}, "junction": "β-Al₁.₅In₀.₂₅Ga₀.₂₅O₃/β-AlGaO₃ on β-Ga₂O₃(010)", "structure": "β-gallia", "substrate": "β-Ga₂O₃", "face": "(010)", "method": {"program": "dft", "version": "0.2.0 for most permittivities and relaxations of superlattices", "settings": "PAW at 520 eV. Each layer is relaxed in r²SCAN as a strained bulk crystal. Its band edges are those of a dielectric-dependent hybrid, which is PBE0 with its share of exact exchange set once to the inverse of the layer's electronic permittivity in r²SCAN. r²SCAN adds the shifts from a finer k-mesh and from spin–orbit coupling. The potentials at the atoms of an r²SCAN superlattice line up the two layers, whose middles are held while the interfaces relax, and the barriers are the mean of its two interfaces'."}, "check_against_measurements": {"summary": "The barrier for electrons was compared with 10 measured junctions of β-(Al,Ga)₂O₃ on β-Ga₂O₃ (Bhuiyan et al., 2020, 2021 and 2023; Wakabayashi et al., 2018), each a valence offset from photoemission plus measured gaps, with up to 52% Al, which was rounded to eighths. Its mean error was 0.07 eV in a value and 0.12 eV in a change between two junctions, but nine of the ten come from one laboratory and are uncertain by 0.15 to 0.2 eV, and four are on (100), which isn't offered here since its calculated value depends by up to 0.2 eV on where the alloy's cell is cut. The barrier for holes, on which the type of alignment rests, failed its check, and the face's effect, alloys with In or more Al, other substrates and the gaps are unchecked.", "properties": {"barrier for electrons": {"bar": "met", "least_change_taken_as_resolved": "0.2 eV"}}, "failed": {"barrier for holes": "an error in a change of 0.133 eV, against a bar of 0.06 and 0.125 for predicting no change"}}, "warnings": "An alloy is one small ordered cell, the interfaces are undoped, and the atoms don't vibrate. Whether a layer could be grown, or would relax its strain, separate or take another structure, is untested.", "definitions": "The barrier for electrons is the second layer's conduction edge less the first's, and that for holes is the first's valence edge less the second's. Of the four methods, the last is the result, and the only one that the check against measurements speaks of. The substrate only sets the lattice in the plane. Strain is positive under tension, against a lattice that in an alloy is interpolated linearly between calculated ones.", "barriers_from_the_first_layer_into_the_second_eV": {"r²SCAN": {"electrons": 0.121, "holes": -0.113}, "HSE06": {"electrons": 0.178, "holes": -0.106}, "dielectric-dependent hybrid": {"electrons": 0.138, "holes": -0.197}, "that hybrid with spin–orbit coupling": {"electrons": 0.137, "holes": -0.197}}, "calculated_alignment": "staggered (type II)", "layers": [{"material": "β-Al₁.₅In₀.₂₅Ga₀.₂₅O₃", "is_an_ordered_model_of_an_alloy": true, "strains_along_the_cell_vectors_in_the_plane_percent": [1.57, 1.26], "principal_strains_in_the_plane_percent": [1.03, 1.67], "strain_along_the_growth_percent": -0.57, "mean_bonds_A": {"In–O": 2.14, "Al–O": 1.959, "Al–O in tetrahedra": 1.788, "Ga–O in tetrahedra": 1.832}, "electronic_permittivity_r2scan": 3.22, "share_of_exact_exchange": 0.311, "orbitals_of_the_edges_r2scan": {"valence": {"O 2p": 0.979, "Al 3p": 0.013}, "conduction": {"O 2s": 0.271, "O 2p": 0.119, "In 5s": 0.227, "Al 3s": 0.195, "Al 3p": 0.02, "Ga 4s": 0.154, "Ga 4p": 0.01}}, "gap_eV": {"r²SCAN": 3.729, "HSE06": 4.81, "dielectric-dependent hybrid": 6.175, "that hybrid with spin–orbit coupling": 6.176}, "structure_before_relaxing_A": {"symbols": ["O", "O", "O", "O", "O", "O", "O", "O", "O", "O", "O", "O", "In", "Al", "Al", "Al", "Al", "Al", "Ga", "Al"], "cell": [[5.809, 0.0, 0.0], [-2.925066, 11.899769, 0.0], [0.0, 0.0, 2.964996]], "positions": [[0.156354, 1.963462, 0.0], [2.764431, 2.05866, 0.0], [0.04208, 5.902285, 0.0], [2.841854, 5.997484, 0.0], [0.119503, 9.841109, 0.0], [2.72758, 9.936307, 0.0], [4.304387, 0.047599, 1.482498], [1.582036, 3.891225, 1.482498], [4.190113, 3.986423, 1.482498], [-1.306179, 7.913346, 1.482498], [1.301898, 8.008545, 1.482498], [-1.420453, 11.85217, 1.482498], [2.990452, 4.045922, 0.0], [-0.106518, 7.853848, 0.0], [1.356015, 1.903963, 1.482498], [1.527919, 9.995806, 1.482498], [4.354899, 1.070979, 0.0], [-1.470965, 10.82879, 0.0], [-0.008432, 4.878905, 1.482498], [2.892366, 7.020864, 1.482498]]}, "structure_after_relaxing_A": {"symbols": ["O", "O", "O", "O", "O", "O", "O", "O", "O", "O", "O", "O", "In", "Al", "Al", "Al", "Al", "Al", "Ga", "Al"], "cell": [[5.809, 0.0, 0.0], [-2.925066, 11.899769, 0.0], [0.0, 0.0, 2.971924]], "positions": [[0.13476, 1.704797, -0.0], [2.718305, 1.854453, 0.0], [0.120768, 6.057026, 0.0], [2.886098, 6.268058, 0.0], [0.092887, 9.857814, -0.0], [2.696955, 10.00738, 0.0], [4.272882, 0.004858, 1.485962], [1.425205, 3.748641, 1.485962], [4.359818, 3.965542, 1.485962], [-1.239926, 7.943781, 1.485962], [1.340936, 8.121024, 1.485962], [-1.448639, 11.724674, 1.485962], [2.936573, 4.087418, 0.0], [-0.048732, 7.940685, -0.0], [1.30665, 1.702441, 1.485962], [1.496488, 10.046925, 1.485962], [4.316348, 0.968575, 0.0], [-1.495926, 10.773087, 0.0], [0.032327, 4.988438, 1.485962], [2.935563, 7.232073, 1.485962]]}}, {"material": "β-AlGaO₃", "is_an_ordered_model_of_an_alloy": true, "strains_along_the_cell_vectors_in_the_plane_percent": [1.66, 1.85], "principal_strains_in_the_plane_percent": [1.64, 1.93], "strain_along_the_growth_percent": -1.58, "mean_bonds_A": {"Al–O": 1.942, "Ga–O in tetrahedra": 1.854}, "electronic_permittivity_r2scan": 3.37, "share_of_exact_exchange": 0.297, "orbitals_of_the_edges_r2scan": {"valence": {"O 2p": 0.981, "Ga 4p": 0.008}, "conduction": {"O 2s": 0.3, "O 2p": 0.061, "Al 3s": 0.198, "Ga 4s": 0.422, "Ga 4p": 0.018}}, "gap_eV": {"r²SCAN": 3.737, "HSE06": 4.881, "dielectric-dependent hybrid": 6.115, "that hybrid with spin–orbit coupling": 6.116}, "structure_before_relaxing_A": {"symbols": ["O", "O", "O", "O", "O", "O", "O", "O", "O", "O", "O", "O", "Al", "Al", "Al", "Al", "Ga", "Ga", "Ga", "Ga"], "cell": [[5.809, 0.0, 0.0], [-2.925066, 11.899769, 0.0], [0.0, 0.0, 2.942612]], "positions": [[0.156354, 1.963462, 0.0], [2.764431, 2.05866, 0.0], [0.04208, 5.902285, 0.0], [2.841854, 5.997484, 0.0], [0.119503, 9.841109, 0.0], [2.72758, 9.936307, 0.0], [4.304387, 0.047599, 1.471306], [1.582036, 3.891225, 1.471306], [4.190113, 3.986423, 1.471306], [-1.306179, 7.913346, 1.471306], [1.301898, 8.008545, 1.471306], [-1.420453, 11.85217, 1.471306], [2.990452, 4.045922, 0.0], [-0.106518, 7.853848, 0.0], [1.356015, 1.903963, 1.471306], [1.527919, 9.995806, 1.471306], [4.354899, 1.070979, 0.0], [-1.470965, 10.82879, 0.0], [-0.008432, 4.878905, 1.471306], [2.892366, 7.020864, 1.471306]]}, "structure_after_relaxing_A": {"symbols": ["O", "O", "O", "O", "O", "O", "O", "O", "O", "O", "O", "O", "Al", "Al", "Al", "Al", "Ga", "Ga", "Ga", "Ga"], "cell": [[5.809, 0.0, 0.0], [-2.925066, 11.899769, 0.0], [0.0, 0.0, 2.927117]], "positions": [[0.203395, 1.934882, 0.0], [2.757639, 2.091436, -0.0], [0.047462, 5.9645, 0.0], [2.836473, 5.935269, 0.0], [0.126295, 9.808333, 0.0], [2.680539, 9.964887, 0.0], [4.299005, -0.014615, 1.463558], [1.588828, 3.858448, 1.463558], [4.143072, 4.015002, 1.463558], [-1.259138, 7.884767, 1.463558], [1.295106, 8.041321, 1.463558], [-1.415071, 11.914385, 1.463558], [2.954693, 4.054115, 0.0], [-0.070759, 7.845654, -0.0], [1.391774, 1.89577, 1.463558], [1.49216, 10.003999, 1.463558], [4.36664, 1.090225, 0.0], [-1.482705, 10.809544, 0.0], [-0.020172, 4.85966, 1.463558], [2.904107, 7.040109, 1.463558]]}}], "superlattice": {"thicknesses_A": {"β-Al₁.₅In₀.₂₅Ga₀.₂₅O₃": 10.4, "β-AlGaO₃": 10.2}, "atoms_held": [2, 5, 9, 12, 16, 19, 22, 25, 29, 32, 36, 39, 44, 47, 50, 53, 58, 61, 64, 67, 71, 74, 78, 81, 85, 88, 93, 96, 100, 103, 107, 110, 113, 116, 121, 124, 127, 130, 135, 138], "structure_before_relaxing_A": {"symbols": ["O", "O", "O", "O", "O", "O", "O", "O", "O", "O", "O", "O", "O", "O", "O", "O", "O", "O", "O", "O", "O", "O", "O", "O", "O", "O", "O", "O", "O", "O", "O", "O", "O", "O", "O", "O", "O", "O", "O", "O", "O", "O", "In", "In", "In", "In", "Al", "Al", "Al", "Al", "Al", "Al", "Al", "Al", "Al", "Al", "Al", "Al", "Al", "Al", "Al", "Al", "Al", "Ga", "Ga", "Ga", "Al", "Al", "Al", "Al", "O", "O", "O", "O", "O", "O", "O", "O", "O", "O", "O", "O", "O", "O", "O", "O", "O", "O", "O", "O", "O", "O", "O", "O", "O", "O", "O", "O", "O", "O", "O", "O", "O", "O", "O", "O", "O", "O", "O", "O", "O", "O", "Al", "Al", "Al", "Al", "Al", "Al", "Al", "Al", "Al", "Al", "Al", "Al", "Al", "Al", "Ga", "Ga", "Ga", "Ga", "Ga", "Ga", "Ga", "Ga", "Ga", "Ga", "Ga", "Ga", "Ga", "Ga"], "cell": [[5.809, 0.0, 0.0], [-2.925066, 11.899769, 0.0], [0.0, 0.0, 20.646644]], "positions": [[0.13476, 1.704797, 0.0], [0.13476, 1.704797, 2.971924], [0.13476, 1.704797, 5.943848], [0.13476, 1.704797, 8.915772], [2.718305, 1.854453, 2.971924], [2.718305, 1.854453, 5.943848], [2.718305, 1.854453, 8.915772], [0.120768, 6.057026, 0.0], [0.120768, 6.057026, 2.971924], [0.120768, 6.057026, 5.943848], [0.120768, 6.057026, 8.915772], [2.886098, 6.268058, 2.971924], [2.886098, 6.268058, 5.943848], [2.886098, 6.268058, 8.915772], [0.092887, 9.857814, 0.0], [0.092887, 9.857814, 2.971924], [0.092887, 9.857814, 5.943848], [0.092887, 9.857814, 8.915772], [2.696955, 10.00738, 2.971924], [2.696955, 10.00738, 5.943848], [2.696955, 10.00738, 8.915772], [4.272882, 0.004858, 1.485962], [4.272882, 0.004858, 4.457886], [4.272882, 0.004858, 7.42981], [1.425205, 3.748641, 1.485962], [1.425205, 3.748641, 4.457886], [1.425205, 3.748641, 7.42981], [1.425205, 3.748641, 10.401734], [4.359818, 3.965542, 1.485962], [4.359818, 3.965542, 4.457886], [4.359818, 3.965542, 7.42981], [-1.239926, 7.943781, 1.485962], [-1.239926, 7.943781, 4.457886], [-1.239926, 7.943781, 7.42981], [-1.239926, 7.943781, 10.401734], [1.340936, 8.121024, 1.485962], [1.340936, 8.121024, 4.457886], [1.340936, 8.121024, 7.42981], [-1.448639, 11.724674, 1.485962], [-1.448639, 11.724674, 4.457886], [-1.448639, 11.724674, 7.42981], [-1.448639, 11.724674, 10.401734], [2.936573, 4.087418, 0.0], [2.936573, 4.087418, 2.971924], [2.936573, 4.087418, 5.943848], [2.936573, 4.087418, 8.915772], [-0.048732, 7.940685, 2.971924], [-0.048732, 7.940685, 5.943848], [-0.048732, 7.940685, 8.915772], [1.30665, 1.702441, 1.485962], [1.30665, 1.702441, 4.457886], [1.30665, 1.702441, 7.42981], [1.496488, 10.046925, 1.485962], [1.496488, 10.046925, 4.457886], [1.496488, 10.046925, 7.42981], [1.496488, 10.046925, 10.401734], [4.316348, 0.968575, 0.0], [4.316348, 0.968575, 2.971924], [4.316348, 0.968575, 5.943848], [4.316348, 0.968575, 8.915772], [-1.495926, 10.773087, 2.971924], [-1.495926, 10.773087, 5.943848], [-1.495926, 10.773087, 8.915772], [0.032327, 4.988438, 1.485962], [0.032327, 4.988438, 4.457886], [0.032327, 4.988438, 7.42981], [2.935563, 7.232073, 1.485962], [2.935563, 7.232073, 4.457886], [2.935563, 7.232073, 7.42981], [2.935563, 7.232073, 10.401734], [0.203395, 1.934882, 11.865293], [0.203395, 1.934882, 14.79241], [0.203395, 1.934882, 17.719527], [2.757639, 2.091436, 11.865293], [2.757639, 2.091436, 14.79241], [2.757639, 2.091436, 17.719527], [2.757639, 2.091436, 0.0], [0.047462, 5.9645, 11.865293], [0.047462, 5.9645, 14.79241], [0.047462, 5.9645, 17.719527], [2.836473, 5.935269, 11.865293], [2.836473, 5.935269, 14.79241], [2.836473, 5.935269, 17.719527], [2.836473, 5.935269, 0.0], [0.126295, 9.808333, 11.865293], [0.126295, 9.808333, 14.79241], [0.126295, 9.808333, 17.719527], [2.680539, 9.964887, 11.865293], [2.680539, 9.964887, 14.79241], [2.680539, 9.964887, 17.719527], [2.680539, 9.964887, 0.0], [1.373939, 11.885154, 10.401734], [1.373939, 11.885154, 13.328851], [1.373939, 11.885154, 16.255968], [1.373939, 11.885154, 19.183085], [1.588828, 3.858448, 13.328851], [1.588828, 3.858448, 16.255968], [1.588828, 3.858448, 19.183085], [4.143072, 4.015002, 10.401734], [4.143072, 4.015002, 13.328851], [4.143072, 4.015002, 16.255968], [4.143072, 4.015002, 19.183085], [-1.259138, 7.884767, 13.328851], [-1.259138, 7.884767, 16.255968], [-1.259138, 7.884767, 19.183085], [1.295106, 8.041321, 10.401734], [1.295106, 8.041321, 13.328851], [1.295106, 8.041321, 16.255968], [1.295106, 8.041321, 19.183085], [1.509995, 0.014616, 13.328851], [1.509995, 0.014616, 16.255968], [1.509995, 0.014616, 19.183085], [2.954693, 4.054115, 11.865293], [2.954693, 4.054115, 14.79241], [2.954693, 4.054115, 17.719527], [-0.070759, 7.845654, 11.865293], [-0.070759, 7.845654, 14.79241], [-0.070759, 7.845654, 17.719527], [-0.070759, 7.845654, 0.0], [1.391774, 1.89577, 10.401734], [1.391774, 1.89577, 13.328851], [1.391774, 1.89577, 16.255968], [1.391774, 1.89577, 19.183085], [1.49216, 10.003999, 13.328851], [1.49216, 10.003999, 16.255968], [1.49216, 10.003999, 19.183085], [4.36664, 1.090225, 11.865293], [4.36664, 1.090225, 14.79241], [4.36664, 1.090225, 17.719527], [-1.482705, 10.809544, 11.865293], [-1.482705, 10.809544, 14.79241], [-1.482705, 10.809544, 17.719527], [-1.482705, 10.809544, 0.0], [-0.020172, 4.85966, 10.401734], [-0.020172, 4.85966, 13.328851], [-0.020172, 4.85966, 16.255968], [-0.020172, 4.85966, 19.183085], [2.904107, 7.040109, 13.328851], [2.904107, 7.040109, 16.255968], [2.904107, 7.040109, 19.183085]]}, "structure_after_relaxing_A": {"symbols": ["O", "O", "O", "O", "O", "O", "O", "O", "O", "O", "O", "O", "O", "O", "O", "O", "O", "O", "O", "O", "O", "O", "O", "O", "O", "O", "O", "O", "O", "O", "O", "O", "O", "O", "O", "O", "O", "O", "O", "O", "O", "O", "In", "In", "In", "In", "Al", "Al", "Al", "Al", "Al", "Al", "Al", "Al", "Al", "Al", "Al", "Al", "Al", "Al", "Al", "Al", "Al", "Ga", "Ga", "Ga", "Al", "Al", "Al", "Al", "O", "O", "O", "O", "O", "O", "O", "O", "O", "O", "O", "O", "O", "O", "O", "O", "O", "O", "O", "O", "O", "O", "O", "O", "O", "O", "O", "O", "O", "O", "O", "O", "O", "O", "O", "O", "O", "O", "O", "O", "O", "O", "Al", "Al", "Al", "Al", "Al", "Al", "Al", "Al", "Al", "Al", "Al", "Al", "Al", "Al", "Ga", "Ga", "Ga", "Ga", "Ga", "Ga", "Ga", "Ga", "Ga", "Ga", "Ga", "Ga", "Ga", "Ga"], "cell": [[5.809, 0.0, 0.0], [-2.925066, 11.899769, 0.0], [0.0, 0.0, 20.646644]], "positions": [[0.134194, 1.780814, 0.016415], [0.124901, 1.733028, 2.98927], [0.13476, 1.704797, 5.943848], [0.13435, 1.77923, 8.909423], [2.719071, 1.867007, 2.98947], [2.718305, 1.854453, 5.943848], [2.734918, 1.88747, 8.913719], [0.080443, 5.998695, -0.02149], [0.118555, 6.044926, 2.965754], [0.120768, 6.057026, 5.943848], [0.083658, 5.997968, 8.947148], [2.889493, 6.257646, 2.997356], [2.886098, 6.268058, 5.943848], [2.871438, 6.244089, 8.869347], [0.133118, 9.822497, 0.019262], [0.093002, 9.856359, 2.971439], [0.092887, 9.857814, 5.943848], [0.083791, 9.835069, 8.926177], [2.700021, 9.993005, 2.977095], [2.696955, 10.00738, 5.943848], [2.705539, 9.996087, 8.902987], [4.284488, 0.007909, 1.505904], [4.272882, 0.004858, 4.457886], [4.277831, 0.004586, 7.426974], [1.448612, 3.745177, 1.472577], [1.425205, 3.748641, 4.457886], [1.445796, 3.753298, 7.45043], [1.517483, 3.806337, 10.52484], [4.375215, 3.930879, 1.469686], [4.359818, 3.965542, 4.457886], [4.356089, 3.959599, 7.45244], [-1.24003, 7.933604, 1.497391], [-1.239926, 7.943781, 4.457886], [-1.23788, 7.933443, 7.430656], [-1.27484, 7.886466, 10.402715], [1.330439, 8.09668, 1.511366], [1.340936, 8.121024, 4.457886], [1.334251, 8.113521, 7.427049], [-1.450963, 11.784685, 1.556714], [-1.448639, 11.724674, 4.457886], [-1.447894, 11.739769, 7.422274], [-1.433595, 11.814057, 10.327484], [2.979425, 4.077664, -0.047917], [2.948163, 4.091018, 2.960348], [2.936573, 4.087418, 5.943848], [2.96775, 4.104112, 8.977122], [-0.044829, 7.928679, 2.976191], [-0.048732, 7.940685, 5.943848], [-0.065919, 7.898489, 8.924744], [1.304175, 1.750399, 1.512317], [1.30665, 1.702441, 4.457886], [1.31449, 1.730258, 7.419509], [1.484236, 10.037002, 1.507934], [1.496488, 10.046925, 4.457886], [1.496731, 10.038676, 7.428239], [1.492671, 10.014908, 10.374399], [4.333011, 0.992819, 0.039889], [4.314593, 0.982748, 2.985284], [4.316348, 0.968575, 5.943848], [4.331907, 0.993764, 8.891205], [-1.497164, 10.766632, 2.988395], [-1.495926, 10.773087, 5.943848], [-1.492322, 10.779662, 8.897869], [0.044359, 4.964713, 1.48539], [0.032327, 4.988438, 4.457886], [0.039399, 4.975026, 7.429317], [2.933396, 7.233264, 1.52851], [2.935563, 7.232073, 4.457886], [2.932889, 7.233158, 7.417637], [2.912643, 7.12985, 10.387123], [0.208756, 1.847, 11.856876], [0.203395, 1.934882, 14.79241], [0.201409, 1.872726, 17.714419], [2.749489, 2.058155, 11.872016], [2.757639, 2.091436, 14.79241], [2.749689, 2.066031, 17.711449], [2.735505, 1.881075, 0.015449], [0.076488, 6.011361, 11.895086], [0.047462, 5.9645, 14.79241], [0.074267, 6.010953, 17.684445], [2.84172, 5.997321, 11.763979], [2.836473, 5.935269, 14.79241], [2.839353, 5.957693, 17.757634], [2.867213, 6.195809, 0.119586], [0.126963, 9.808344, 11.861097], [0.126295, 9.808333, 14.79241], [0.129647, 9.821099, 17.707888], [2.668479, 9.967319, 11.85418], [2.680539, 9.964887, 14.79241], [2.67192, 9.961564, 17.724505], [2.666303, 9.952284, 0.025768], [1.359817, 11.886706, 10.337325], [1.370251, 11.8792, 13.326436], [1.373939, 11.885154, 16.255968], [1.367423, 11.88836, 19.239041], [1.585976, 3.864231, 13.333629], [1.588828, 3.858448, 16.255968], [1.519107, 3.807155, 19.057941], [4.249656, 3.986544, 10.611086], [4.134967, 4.040642, 13.357944], [4.143072, 4.015002, 16.255968], [4.255757, 3.986933, 18.973073], [-1.265935, 7.887695, 13.329943], [-1.259138, 7.884767, 16.255968], [-1.234219, 7.929519, 19.182767], [1.335245, 8.062994, 10.387581], [1.297714, 8.045793, 13.332583], [1.295106, 8.041321, 16.255968], [1.289567, 8.077493, 19.18198], [1.514861, -0.007373, 13.317056], [1.509995, 0.014616, 16.255968], [1.496002, -0.046179, 19.19114], [2.94057, 4.051108, 11.926763], [2.954693, 4.054115, 14.79241], [2.946717, 4.04006, 17.658269], [-0.071371, 7.874287, 11.863151], [-0.070759, 7.845654, 14.79241], [-0.06013, 7.874455, 17.710457], [-0.054877, 7.894431, 0.018382], [1.351211, 1.793131, 10.370307], [1.390454, 1.86573, 13.317311], [1.391774, 1.89577, 16.255968], [1.344875, 1.812014, 19.196451], [1.49237, 10.003768, 13.329772], [1.49216, 10.003999, 16.255968], [1.485392, 10.021211, 19.192939], [4.350697, 1.056653, 11.837952], [4.36664, 1.090225, 14.79241], [4.351768, 1.067587, 17.740742], [-1.488897, 10.791779, 11.847762], [-1.482705, 10.809544, 14.79241], [-1.489826, 10.794581, 17.706881], [-1.493722, 10.780302, 0.027776], [0.006962, 4.914638, 10.441573], [-0.024121, 4.871385, 13.32983], [-0.020172, 4.85966, 16.255968], [0.011203, 4.914693, 19.133901], [2.900321, 7.029866, 13.303267], [2.904107, 7.040109, 16.255968], [2.915716, 7.131557, 19.18893]]}}, "run_times": ["r²SCAN relaxation of a strained layer in the DFT code (20 atoms): 49 s on 16 vCPUs (Intel Xeon).", "r²SCAN bands and permittivity of a strained layer in the DFT code (20 atoms): 80 s on 16 vCPUs (AMD EPYC).", "r²SCAN, HSE06, dielectric-dependent hybrid and spin–orbit levels of a strained layer in the DFT code (20 atoms): 96 s on 16 vCPUs (Intel Xeon).", "r²SCAN relaxation of a strained layer in the DFT code (20 atoms): 23 s on 16 vCPUs (AMD EPYC).", "r²SCAN bands and permittivity of a strained layer in the DFT code (20 atoms): 193 s on 16 vCPUs (AMD EPYC).", "r²SCAN, HSE06, dielectric-dependent hybrid and spin–orbit levels of a strained layer in the DFT code (20 atoms): 45 s on 16 vCPUs (AMD EPYC).", "r²SCAN relaxation of the superlattice (140 atoms): 89 s on 16 vCPUs (AMD EPYC)."]}